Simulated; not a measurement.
{"formula": "Mg3Bi2", "space_group": "P-3m1", "property": "refractive index and optical absorption", "method": {"name": "r²SCAN+rVV10 by independent particles, moved to HSE06's gap, without excitons, local fields, phonons or spin–orbit coupling", "program": "dft", "known_error": "In our test on PbTe, whose gap spin–orbit coupling nearly closes, this method falsely made it a solar cell of 28% efficiency."}, "notes": ["If p, d or f levels of Bi form a band edge, spin–orbit coupling mixes them, which can shrink the spread between polarisations.", "The remaining notes are on the crystal's structure and ground state.", "Without spin–orbit coupling, the gap in r²SCAN+rVV10 of a compound of Pb, Bi or Po can be far wider than the real one, as it is in PbTe and Bi₂Te₃.", "With spin–orbit coupling a gap in r²SCAN+rVV10 is usually too narrow, so it needn't be nearer the real one than the gap without."], "caution": "Some of these results are doubtful; see the notes after them.", "values": {"refractive_index_at_long_wavelengths": 3.96, "electronic_permittivity": 15.7, "refractive_index_at_589_nm": 4.91, "refractive_index_at_589_nm_by_polarisation": {"across c": 4.91, "along c": 4.98}, "birefringence_at_long_wavelengths": 0.357, "birefringence_at_589_nm": 0.073, "abbe_number": null, "onset_of_direct_absorption_at_1_per_μm_eV": 0.78, "onset_above_band_gap_eV": 0.54, "onset_of_direct_absorption_at_10_per_μm_eV": 1.51, "direct_absorption_at_589_nm_per_μm": 24, "efficiency_of_an_ideal_solar_cell_0.5_μm_thick_by_direct_absorption_percent": 2.1}, "structure": {"cell": {"a": 4.647, "c": 7.373}, "sites": [["Mg", "1a", 0, 0, 0], ["Mg", "2d", "1/3", "2/3", 0.3711], ["Bi", "2d", "1/3", "2/3", 0.7773]], "relaxed_in": "r²SCAN+rVV10", "starting_structure": "a calculated one from the Materials Project"}, "ground_state": {"method": "r²SCAN+rVV10", "program": "dft", "energy_above_hull_meV_per_atom": 0, "magnetic_order": "none"}, "notes_on_the_results": {"notes": ["Spin–orbit coupling takes much of HSE06's gap, so this spectrum, which lacks it, may be far from the real one.", "Every transition is moved down by 0.07 eV, which makes the least direct gap 0.37 eV, as in HSE06. The band gap in HSE06 is 0.24 eV, and without phonons nothing is absorbed between the two.", "The transition across r²SCAN+rVV10's least direct gap, at Γ, is allowed: its Kane energy 2|p|²/m is 5.5 eV, as a mean over polarisations (0.00 across c and 16 along c).", "Direct absorption that is under 1 per μm, but can still matter in a thick piece, begins at the least direct gap of 0.37 eV.", "Some polarisation reaches 1 per μm at 0.54 eV, and at 0.86 eV all of them do, a spread of 0.32 eV. By axis, it is first reached at 0.86 eV across c and 0.54 eV along c.", "Up to 7 eV, the mean ε₂, smoothed, has a peak of 32 at 2.7 eV.", "Light of 589 nm lies above the direct gap, so the index there is the real part of a complex one, which we haven't tested and which can change fast with the wavelength. The mean index rises by 0.7357 from 656 to 486 nm, for an Abbe number of 5.3, which doesn't count, since the crystal absorbs at or near those wavelengths.", "Sunlight (AM1.5G) offers 69.0 mA/cm² above the band gap of 0.24 eV, of which a film 500 nm thick on a mirror, with no reflection at its front, absorbs 56.7. With only the radiative loss of a perfect absorber with that gap, a film's efficiency would be 2.1%.", "Spin–orbit coupling, which is left out, leaves little or no band gap, and may move the onsets too. A solar cell's efficiency could be far from this one.", "The onsets share the error of HSE06's gap. In our tests on 27 semiconductors to which it gave under 1 eV, HSE06 missed the measured gap by 0.2 eV on average."]}, "run_times": {"this_property": ["HSE06 single point with band energies, 4 runs (5 atoms, 144 k-points): from 22 s (bands at 4 k-points) to 68 s (bands at 2 k-points) on 16 vCPUs, summing to 3.1 min.", "r²SCAN+rVV10 single point with independent-particle optics, 2 runs (5 atoms, 288 k-points): 19 s (1 k-point for the optics, 8 empty bands) and 2.2 min (26 empty bands) on 4 vCPUs (Intel Xeon).", "Together these used 59 vCPU-minutes."]}}